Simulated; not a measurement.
{"formula": "MgHg2CdTe4", "space_group": "I-42m", "property": "effective masses", "method": {"name": "r²SCAN+rVV10 without spin–orbit coupling or phonons, as the bare bands' conductivity masses, averaged over each edge's carriers at 300 K", "program": "The DFT code and BoltzTraP2 26.3.1", "known_error": "In our tests against HSE06 with spin–orbit coupling, r²SCAN's mean masses were 8% off for the electrons of 12 semiconductors and 13% off for the holes of nine, which were mostly too light."}, "notes": ["A carrier's mass is the harmonic mean over directions.", "The distance to the next band is the least at one k-point, among the states within 0.1 eV of the edge.", "Spin–orbit coupling on its heavy atoms can change the masses markedly.", "Spin–orbit coupling splits a degenerate valence top, and can make the holes' density-of-states mass lighter.", "The remaining notes are on the crystal's structure and ground state.", "The ground state's two gaps alone don't show whether spin–orbit coupling has inverted the bands.", "Without spin–orbit coupling, a narrow gap in r²SCAN+rVV10 of a compound of Sb, Te, Hg or Tl can be too wide as well as too narrow.", "With spin–orbit coupling a gap in r²SCAN+rVV10 is usually too narrow, unless the bands are inverted, so it needn't be nearer the real one than the gap without."], "values": {"electron_mass_mₑ": 0.08, "electron_masses_by_direction_mₑ": {"in the ab plane": 0.077, "along c": 0.088}, "electron_density_of_states_mass_mₑ": 0.074, "effective_density_of_conduction_states_at_300_K_per_cm3": 5e+17, "conduction_bottom_at": "Γ", "distance_to_the_next_conduction_band_eV": 1.96, "hole_mass_mₑ": 0.59, "hole_masses_by_direction_mₑ": {"in the ab plane": 0.59, "along c": 0.61}, "hole_density_of_states_mass_mₑ": 1.3, "effective_density_of_valence_states_at_300_K_per_cm3": 3.9e+19, "valence_top_at": "Γ", "distance_to_the_next_valence_band_eV": 0.0}, "structure": {"cell": {"a": 6.514, "c": 12.956}, "sites": [["Mg", "2a", 0, 0, 0], ["Hg", "4d", 0, 0.5, 0.25], ["Cd", "2b", 0, 0, 0.5], ["Te", "8i", 0.2474, 0.2474, 0.123]], "relaxed_in": "r²SCAN+rVV10", "starting_structure": "a calculated one from the Alexandria database"}, "ground_state": {"method": "r²SCAN+rVV10", "program": "dft", "energy_above_hull_meV_per_atom": 11, "magnetic_order": "none"}, "notes_on_the_results": {"notes": ["Two bands meet at the valence top."]}, "run_times": {"this_property": ["r²SCAN+rVV10 single point with band energies, 2 runs (8 atoms, 75 k-points): 18 s (bands at 1 k-point) and 30 s (bands at 27 k-points) on 4 vCPUs (AMD EPYC).", "r²SCAN+rVV10 single point with band energies, 5 runs (8 atoms, 75 k-points): from 18 s (bands at 125 k-points) to 34 s (bands at 255 k-points) on 16 vCPUs (AMD EPYC), summing to 2.3 min.", "BoltzTraP2, band interpolation and Boltzmann transport (8 atoms, 4 bands, 637 irreducible k-points): 12 s on 4 vCPUs (AMD EPYC).", "Together these used 40 vCPU-minutes."]}}